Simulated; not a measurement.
{"step": "SiH3N(CH3)2* → SiH2N(CH3)2* + H*", "covered_by": "Si*, 14 in the cell, or 13.4 a nm²", "face": "δ-Ni₂Si(100)", "about": "Part of a network of reactions for the thermal atomic layer deposition of Ni2Si on itself. The slab was cut from the crystal at rev-vdW-DF2's lattice (a = 5.016, b = 3.715, c = 7.040 Å), and is 6.9 Å thick, with its lowest 44% of atoms held and Ni outermost. In rev-vdW-DF2 it had the lowest surface energy, by only 1 to 3%, of 57 endings of 9 low-index faces that aren't polar, each in its smallest cell, at chemical potentials midway between those of the film's equilibria with its two neighbouring solids. In rev-vdW-DF2's tests of this slab with Cl, CO and an adatom, a finer k-mesh than the energies' moved an energy of adsorption by up to 0.007 eV (0.5%), a wider cell (where the site was the same) by 0.009 eV (0.7%), and more held layers by 0.07 eV (5.0%), where the percentages are of those energies' mean size. The film is taken to be this form of the crystal, though it may grow in another, or be amorphous.", "method": "Plane-wave PAW DFT in our DFT code. rev-vdW-DF2 made the structures and vibrations, from starts that learned potentials proposed, and r²SCAN+rVV10, optB88-vdW and RPBE are single points on those structures. optB88-vdW is close kin to rev-vdW-DF2, so their agreement shows little. RPBE has no dispersion, so it binds large fragments too weakly, to the slab and to each other. A star marks what is adsorbed. Energies are electronic, with no zero-point energy unless they say so. PET-MAD ran with D3 dispersion. The slab is Ni48Si24, with its lowest 32 atoms held, in a cell of 1.05 nm² by 25 Å, with a dipole correction. Its k-mesh is 2×2 shifted for structures and 3×3 for energies, which are extrapolated from a Gaussian smearing of 0.2 eV. Each energy had a search for lower electronic states. rev-vdW-DF2's also tested for a magnet, and the other methods have spin only where it found one. In a bond or a structure the slab's atoms are marked (s) and the layer's (l), and z is from the slab's highest atom under the layer alone. Atoms count as bonded within 1.22 times the sum of their covalent radii plus 0.1 Å, and hollows of different stacking aren't told apart. Wavenumbers are with the slab held still, so by the reduced mass the stretch of a bond to one of its atoms is too low, by up to about half where that atom is much the lighter. The layer is held still too, so the stretch of a heavy atom's bond to one of its light atoms can be several times too low. The layer serves as the surface. Its atoms stay near their places in the lowest arrangement found in which all touch the slab, and none of the slab's moves by over about 1.8 Å. Each energy is taken against that layer alone. Whatever the equation names is added to the whole layer. Whether such a layer would form, or last at a process's temperature, isn't tested here. Each reactant and product is at its lowest found, in a cell of its own with the whole layer. But SiH3N(CH3)2* was sought by landing the free molecule, so a lower form may lie behind a barrier. A path may pass through such a form, and the values still count from the given one.", "the_layer_alone_in_rev-vdW-DF2": {"copies_by_their_bonds": {"Si to 2 Ni": 4, "Si to 3 Ni and 2 Si": 4, "Si to 2 Ni and 1 Si": 2, "Si to 3 Ni and 1 Si": 2, "Si to 1 Ni": 2}, "contacts_of_bonding_length_between_copies": {"Si–Si": 18}}, "search": "The learned potential PET-MAD began 18 scans and 40 guesses with the bonds half made, and refined the lowest. DFT tried 2 of its lowest paths, and a lower one may exist. Moves between sites are taken to be faster than the step.", "known_errors": ["Against 15 barriers of small molecules on Ru, Rh, Ir and NiAl, derived from measurements (three are those of functionals that match molecular beams, one of them RPBE), the mean absolute error was 0.41 eV (46% of the mean size) in rev-vdW-DF2, 0.50 (55%) in r²SCAN+rVV10, 0.35 (39%) in optB88-vdW and 0.16 (18%) in RPBE. On average rev-vdW-DF2 put the 7 from the gas 0.56 eV (77%) too low, the 5 splittings on the surface 0.29 eV (31%) too low and the 3 recombinations 0.28 eV (22%) too high. In rev-vdW-DF2, 29 differences between them of over 0.2 eV (0.87 on average) were 58% off, and 86% had the right sign. So rev-vdW-DF2 missed our pass mark (0.2 eV and 25%, with differences under 50% off and 85% right in sign). RPBE met it. Trends between faces are barely tested. No measured case had a halogen, a precursor or a large ligand, or was on Mo or a silicide.", "That check is of clean faces. Among spectators only two values were checked, water's binding among O on Ru and CO's barrier to burning among O on Rh (with 0.44 of a layer, against the measured 0.5), and the mean absolute error was 0.18 eV (20% of the mean size) in rev-vdW-DF2, 0.33 (37%) in r²SCAN+rVV10, 0.18 (21%) in optB88-vdW and 0.27 (30%) in RPBE. These are too few for a pass.", "A lower arrangement may exist. A fragment that is no step's reactant has seldom had such a start.", "Of 161 random states and tops on covered faces, a search twice as long from another seed found one lower by over 0.1 eV for 29 (18%), by 1.12 eV at most, and only a higher one for 25. It found one for 1 of the 2 that had none.", "In 14 random cases with no spin in the narrower cells, VASP's r²SCAN+rVV10 gave the saddles' heights over their two ends within 0.008 eV of this program's on average (1.0% of their mean size), and 0.04 eV at worst."], "outcome": "The top is a saddle that was converged on DFT's forces, with a negative curvature along its mode. DFT relaxations from its two sides gave the structures before and after it. Those could stop at 0.05 eV/Å, so either may be a shelf and no true minimum.", "top_above_the_reactants_eV": {"covered": {"rev-vdW-DF2": 0.52, "r²SCAN+rVV10": 0.53, "optB88-vdW": 0.57, "RPBE": 0.52, "range": "0.05 eV, 9% of their mean size (0.05 eV without RPBE)"}, "clean": {"rev-vdW-DF2": 0.16, "r²SCAN+rVV10": 0.13, "optB88-vdW": 0.18, "RPBE": 0.07}}, "top_above_the_free_molecule_eV": {"covered": {"rev-vdW-DF2": -0.48, "r²SCAN+rVV10": -0.76, "optB88-vdW": -0.39, "RPBE": 0.65, "range": "1.41 eV, 247% of their mean size (0.37 eV without RPBE)", "signs": "differ, but only by RPBE's"}, "clean": {"rev-vdW-DF2": -2.1, "r²SCAN+rVV10": -2.43, "optB88-vdW": -1.98, "RPBE": -1.07}}, "rise_of_the_top_from_the_clean_face_eV": {"rev-vdW-DF2": 1.62, "r²SCAN+rVV10": 1.67, "optB88-vdW": 1.59, "RPBE": 1.72, "range": "0.13 eV, 8% of their mean size (0.08 eV without RPBE)", "signs": "agree"}, "rates": {"about": "By transition-state theory, at kT/h over the highest in free energy of the top and the two sides, with no tunnelling, diffusion or count of equivalent paths. Where two fragments meet, a constant is per site, and is to be multiplied by both coverages. The adsorbate's atoms vibrate harmonically on a rigid slab, with imaginary modes and those under 50 cm⁻¹ raised to that, which understates the entropy of what is loosely bound. They leave out the layer's own vibrations and the entropy of its arrangements. The products apart have no energy here, so no rise to them is counted.", "°C": [200, 300, 400], "forward": {"rev-vdW-DF2_zero_point_change_to_the_top_eV": -0.09, "rev-vdW-DF2_prefactor_over_the_top_at_300_°C_per_s": "1.8e+12", "log10_rate_constant_per_s": {"rev-vdW-DF2": [7.7, 8.5, 9.1], "r²SCAN+rVV10": [7.6, 8.4, 9.0], "optB88-vdW": [7.1, 8.0, 8.7], "RPBE": [7.7, 8.5, 9.1], "range": [0.6, 0.5, 0.4], "range_without_RPBE": [0.6, 0.5, 0.4]}}, "from_the_gas": {"about": "Of an ideal gas that is trapped at every collision, and then either leaves or takes this step, on 15 sites a nm².", "collisions_per_site_and_s_at_10_Pa": [9300.0, 8500.0, 7800.0], "log10_chance_per_collision": {"rev-vdW-DF2": [-0.8, -1.6, -2.1], "r²SCAN+rVV10": [0.0, -0.1, -0.3], "optB88-vdW": [-1.7, -2.4, -2.8], "RPBE": [-12.8, -11.5, -10.5], "range": [12.8, 11.4, 10.2], "range_without_RPBE": [1.7, 2.3, 2.5]}}}, "in_rev-vdW-DF2": {"apart": {"SiH3N(CH3)2*": "N to 1 Si", "H*": "H to 1 Si"}, "along_the_path": {"before": {"eV_against_the_top_on_the_structures_mesh": -0.51, "parting_Si10–H11_Å": 1.48, "bonded": "N to 1 Si"}, "top": {"eV_against_the_top_on_the_structures_mesh": 0.0, "parting_Si10–H11_Å": 1.65, "bonded": "N to 1 Si; Si to 2 Si; H to 1 Si"}, "after": {"eV_against_the_top_on_the_structures_mesh": -0.67, "parting_Si10–H11_Å": 2.92, "bonded": "N to 1 Si; Si to 2 Si; H to 1 Si"}}, "at_the_top": {"bonds_to_the_slab_Å": {"N5–Si(l)": [1.96], "Si10–Si(l)": [2.78, 2.87], "H11–Si(l)": [1.85]}, "own_bonds_Å": {"C1–N5": 1.5, "N5–C6": 1.49, "N5–Si10": 1.88, "Si10–H11": 1.65, "Si10–H12": 1.51, "Si10–H13": 1.51}, "bader_charge_e": -0.33, "bader_charges_e": {"C1": 0.27, "N5": -1.51, "C6": 0.27, "Si10": 2.28}, "work_function_eV": {"the_layer_alone": 4.92, "with_it": 3.93}, "wavenumbers_cm-1": "357i 72 93 117 190 213 231 262 302 307 364 454 506 547 633 739 877 908 993 1061 1081 1094 1129 1151 1200 1385 1411 1418 1429 1443 1447 2036 2062 2925 2935 2998 3010 3029 3045", "structure_Å": "C1 0.00 0.00 4.24; H2 0.17 0.32 5.28; H3 0.59 -0.90 4.03; H4 -1.07 -0.23 4.09; N5 0.39 1.11 3.32; C6 -0.39 2.32 3.70; H7 -0.20 2.56 4.75; H8 -0.11 3.17 3.07; H9 -1.47 2.11 3.56; Si10 2.24 1.47 3.32; H11 2.81 0.00 2.82; H12 2.60 1.28 4.77; H13 2.28 2.97 3.15; Si(l) 0.30 0.48 1.46; Si(l) 2.46 1.46 0.55; Si(l) 2.06 -1.12 1.56"}}, "notes": ["SiH3N(CH3)2* is bound differently on the clean face (N to 1 Ni; Si to 2 Ni and 1 Si; H to 1 Ni (×2)), so the two faces' values are of unlike states.", "SiH3N(CH3)2* is taken as it lands from the gas, with no full bond from its Si to the slab. A form with one may be much lower, and may be the one in which it lands on another face.", "The two faces' tops are bound in unlike ways, so their difference includes a change of path.", "In RPBE the reactant lies above the free molecule at this structure, so barriers and rates from that state mean little there."], "doubts": ["Some of these results are doubtful; see the notes after them."], "notes_on_the_results": {"doubts": ["SiH3N(CH3)2* moves an atom of the slab or the layer by 1.1 Å, so it doesn't simply lie on the face as that was cut.", "In rev-vdW-DF2 1 of 5 starts of SiH3N(CH3)2* on the clean face didn't stay as they were. The lowest of those became SiH2N(CH3)2* + H*, 0.04 eV below the given state, which may be short-lived.", "On PET-MAD 17 of 112 starts of SiH3N(CH3)2* on the clean face broke up, so it may split as it lands. Its state is only the lowest that stayed whole.", "H* moves an atom of the slab or the layer by 0.86 Å, so it doesn't simply lie on the face as that was cut.", "The top moves an atom of the slab or the layer by 0.93 Å, so it doesn't simply lie on the face as that was cut."]}, "run_times": ["a search for a fragment's layers with the learned potential PET-MAD (97 atoms): 3,870 s on 16 vCPUs (AMD EPYC).", "anneals by molecular dynamics, and relaxations with a learned potential, and not DFT (86 atoms): 100 s on one shared H100.", "relaxations with a learned potential, and not DFT (86 atoms): 1 s on one shared H100.", "rev-vdW-DF2 relaxation of a slab in our DFT code, 5 runs (86 atoms): 56 to 94 s each on 16 vCPUs (AMD EPYC, Intel Xeon).", "rev-vdW-DF2 single point on a slab in our DFT code, with a search for lower electronic states, 4 runs (86 to 99 atoms): 45 to 583 s each on 16 vCPUs (AMD EPYC, Intel Xeon).", "a search for a fragment's poses with the learned potential PET-MAD (99 atoms): 908 s on 16 vCPUs (AMD EPYC).", "a search for a step's saddles with the learned potential PET-MAD (99 atoms): 1,268 s on 16 vCPUs (AMD EPYC).", "rev-vdW-DF2 search for a saddle and its ends in our DFT code, with the learned potential PET-MAD choosing the steps (99 atoms): 925 s on 16 vCPUs (Intel Xeon).", "r²SCAN+rVV10 single point on a slab in our DFT code, with a search for lower electronic states, 2 runs (86 to 99 atoms): 115 to 189 s each on 16 vCPUs (AMD EPYC).", "optB88-vdW single point on a slab in our DFT code, with a search for lower electronic states, 2 runs (86 to 99 atoms): 66 to 68 s each on 16 vCPUs (AMD EPYC, Intel Xeon).", "RPBE single point on a slab in our DFT code, with a search for lower electronic states, 2 runs (86 to 99 atoms): 58 to 159 s each on 16 vCPUs (AMD EPYC, Intel Xeon).", "rev-vdW-DF2 force constants of an adsorbate by finite differences in our DFT code, 3 runs (99 atoms): 277 to 973 s each on 16 vCPUs (AMD EPYC, Intel Xeon)."]}